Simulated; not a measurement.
{"formula": "TaAuAl2", "space_group": "P4/mmm", "property": "relaxed structure and formation energy", "method": {"name": "r²SCAN", "program": "our DFT code", "known_error": "On alloys and other crystals with few anions or none in our tests, it missed measured formation enthalpies by 0.05 eV per atom and volumes by 1.5% on average. Its competing phases and elements may have used any of our builds. Put on one zero, their energies agreed within 0.13 meV per atom in nine of ten, but about one magnetic run in fifty ended in another state."}, "notes": ["A learned potential took the relaxation's first steps, and DFT finished it. No distortion of lower symmetry was looked for, except any that an order of spins or orbitals brings, so the crystal may be unstable against one.", "The values with spin–orbit coupling rest on a further run, with no atom moved. All the others leave it out. In our tests on six compounds, our DFT code and VASP differed by 0.01 eV per atom on average in the coupling's effect on the formation energy.", "The hull is built from a list of measured and predicted phases of these elements, in the same method. Most of those were relaxed by a learned potential and then loosely by DFT, which in a few left the potential's cell as it was.", "In our tests the cohesive energies of 22 transition metals missed by 0.4 eV per atom on average, and a compound carries its elements' errors in proportion.", "The states at the Fermi level are averaged over about 0.1 eV.", "The formation energy is relative to bcc Ta, fcc Au and fcc Al.", "Our list of phases has no other structure of this formula, so none was compared."], "structure": {"cell": {"a": 4.122, "c": 3.77}, "sites": [["Ta", "1a", 0, 0, 0], ["Au", "1c", 0.5, 0.5, 0], ["Al", "2e", 0, 0.5, 0.5]], "relaxed_in": "r²SCAN", "before_relaxation": {"source": "a calculated one from the Alexandria database", "space_group": "P4/mmm", "cell": {"a": 4.148, "c": 3.806}, "sites": [["Ta", "1a", 0, 0, 0], ["Au", "1c", 0.5, 0.5, 0], ["Al", "2e", 0, 0.5, 0.5]]}}, "values": {"formation_energy_eV_per_atom": -0.326, "energy_above_hull_meV_per_atom": 99, "cohesive_energy_eV_per_atom": 4.97, "band_gap_eV": 0.0, "states_at_fermi_level_per_eV_per_atom": 0.32, "unenhanced_sommerfeld_coefficient_mJ_per_K2_per_mol_of_atoms": 0.75, "density_g_per_cm3": 11.19, "volume_Å3_per_atom": 16.02, "magnetic_order": "none", "formation_energy_with_spin_orbit_eV_per_atom": -0.345, "band_gap_with_spin_orbit_eV": 0.0, "states_at_fermi_level_with_spin_orbit_per_eV_per_atom": 0.34, "dimensions_of_bonding": 3, "is_polar": false, "nearest_neighbours_Å": {"Au–Al": 2.79, "Ta–Al": 2.79}, "neighbours": {"Ta": "8 Al at 2.79 Å and 4 Au at 2.91 Å [cuboctahedron]", "Au": "8 Al at 2.79 Å and 4 Ta at 2.91 Å [cuboctahedron]", "Al": "4 Ta at 2.79 Å, 4 Au at 2.79 Å and 4 Al at 2.91 Å [cuboctahedron]"}, "shortest_distances_of_other_pairs_Å": {"Ta–Ta": 3.77, "Au–Au": 3.77}, "lowest_mixture_of_other_formulas": [{"formula": "Ta2AuAl3", "space_group": "P6_3/mmc", "share_of_atoms": 0.75, "formation_energy_eV_per_atom": -0.431, "structure_is_from": "Alexandria"}, {"formula": "Au7Al4", "space_group": "P2_1/m", "share_of_atoms": 0.138, "formation_energy_eV_per_atom": -0.349, "structure_is_from": "our own calculations"}, {"formula": "AuAl2", "space_group": "Fm-3m", "share_of_atoms": 0.113, "formation_energy_eV_per_atom": -0.483, "structure_is_from": "the Materials Project"}], "energy_above_that_mixture_meV_per_atom": 99}, "notes_on_the_results": {"notes": ["No lower state came from starting with parallel or opposed spins."]}, "run_times": {"relaxation_and_ground_state": ["The learned potential PET-MAD, first guess at the structure, which DFT may not use (4 atoms): 17 s on 4 vCPUs (Intel Xeon).", "Our DFT code, r²SCAN single point, 13 runs: from 4 s (4 atoms, 490 k-points, light settings) to 10 s (8 atoms, 252 k-points, spin-polarised, light settings) on 4 vCPUs (Intel Xeon), summing to 83 s.", "Our DFT code, r²SCAN relaxation (4 atoms, 588 k-points, 5 steps): 9 s on 4 vCPUs (Intel Xeon).", "Our DFT code, r²SCAN relaxation (4 atoms, 3,072 k-points, 4 steps): 9 s on 16 vCPUs (AMD EPYC).", "Our DFT code, r²SCAN single point with band energies (4 atoms, 686 k-points, bands at 291 k-points): 8 s on 4 vCPUs (Intel Xeon).", "Our DFT code, r²SCAN single point with density of states (4 atoms, 2,304 k-points): 11 s on 4 vCPUs (Intel Xeon).", "Our DFT code, r²SCAN+SOC single point with density of states (4 atoms, 2,304 k-points): 12 s on 16 vCPUs (AMD EPYC).", "Together these used 14 vCPU-minutes."]}}